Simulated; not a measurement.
{"formula": "CePtBi", "space_group": "F-43m", "property": "lattice thermal conductivity", "of": {"temperature_K": 300}, "method": {"name": "the phonons' Boltzmann equation with three-phonon, four-phonon and isotope scattering but none by spins, and wave-like tunnelling between branches, on forces from r²SCAN+rVV10", "program": "The DFT code, phono3py 4.13 and FourPhonon 1.3, with our own scripts for the force constants", "known_error": "In our test of r²SCAN near 300 K on 44 crystals that are bonded in three dimensions, it lay typically 13% above single crystals' measured values and 50% above polycrystals', and one in ten was off by a factor of 2. None of those was a metal or a magnet, or held hydrogen."}, "notes": ["The crystal is taken as perfectly ordered, and any mixing of its elements on one kind of site, as in a solid solution, would usually lower the conductivity, and greatly if their masses differ widely.", "The conductivity is a mean over directions, for the perfect lattice as it is at 0 K, whether or not that survives to this temperature.", "The force constants were fitted to the forces in 78 randomly displaced supercells, without the long-range forces of Born charges, for which the crystal's gap in r²SCAN+rVV10 is too narrow.", "The strongest bonds set the cubic forces' share, which says little of a loosely held atom.", "The carriers' medians are weighted by the heat that each mode carries, and that of the free path needn't be the product of the other two. These medians follow whichever modes still carry the heat, so more scattering can raise them.", "Branches are counted from the lowest at each wavevector.", "The phonons' mesh has 4,913 wavevectors, and a listed mode's share of the heat is that of all its equivalent wavevectors together. The modes nearest Γ also stand for the longer waves that the mesh misses, so their shares, and those of the lowest frequencies, depend on the mesh.", "Tunnelling between branches is in the conductivity, and is left out of the shares of the heat and of the medians.", "The grains' walls are taken to scatter every phonon.", "The heat capacity and the diffusivity too are the vibrations' alone.", "Wavevectors q are in the reciprocal axes of the conventional cell.", "The vibrations are calculated without spin–orbit coupling, which can shift them with such heavy atoms.", "The remaining notes are on the crystal's structure and ground state.", "r²SCAN leaves the 4f electron of trivalent Ce at the Fermi level, which can make an insulator a metal. A partly filled 4f shell has several states in r²SCAN, and a calculation can end in one that is up to 0.1 eV per atom above the lowest.", "r²SCAN+rVV10 can choose the wrong magnetic order, or give one to a crystal that really has none."], "caution": "The crystal's structure or ground state is in some doubt; see the notes after the results.", "structure": {"cell": {"a": 6.831}, "sites": [["Ce", "4a", 0, 0, 0], ["Pt", "4c", 0.25, 0.25, 0.25], ["Bi", "4b", 0.5, 0.5, 0.5]], "relaxed_in": "r²SCAN+rVV10", "starting_structure": "a calculated one from the Materials Project"}, "values": {"conductivity_W_per_m_K": 3.0, "isotopically_pure_conductivity_W_per_m_K": 3.0, "conductivity_in_100_nm_grains_W_per_m_K": 2.0, "frequency_below_which_heat_is_carried_in_100_nm_grains_cm-1": {"50%": 51, "90%": 94}, "percent_of_heat_by_the_lowest_three_branches_in_100_nm_grains": 75, "lattice_thermal_diffusivity_mm2_per_s": 1.9, "isochoric_heat_capacity_MJ_per_m3_K": 1.53, "heat_carriers": {"median_free_path_nm": 27, "median_speed_km_per_s": 1.7, "median_lifetime_ps": 12, "percent_of_heat_capacity_that_carries_half_the_heat": 1.6}, "frequency_below_which_heat_is_carried_cm-1": {"50%": 41, "90%": 89}, "percent_of_heat_by_frequency_cm-1": {"0 to 10": 5, "10 to 20": 11, "20 to 30": 19, "30 to 40": 14, "40 to 50": 11, "50 to 60": 14, "60 to 70": 6, "70 to 80": 4, "80 to 90": 6, "90 to 100": 5, "over 100": 5}, "percent_of_heat_by_branch": {"1": 19, "2": 29, "3": 34, "4": 6, "5": 5, "6": 3, "7 to 9": 4}, "modes_that_carry_the_most_heat": [{"branch": 3, "at": "q = (2/17, 0, 0)", "equivalent_wavevectors": 6, "frequency_cm-1": 21, "speed_km_per_s": 3.6, "lifetime_ps": 180, "percent_of_heat": 8.3}, {"branch": 3, "at": "q = (3/17, 1/17, 1/17)", "equivalent_wavevectors": 24, "frequency_cm-1": 33, "speed_km_per_s": 3.3, "lifetime_ps": 29, "percent_of_heat": 3.5}, {"branch": 3, "at": "q = (1/17, 1/17, 1/17)", "equivalent_wavevectors": 8, "frequency_cm-1": 17, "speed_km_per_s": 3.4, "lifetime_ps": 58, "percent_of_heat": 3.5}, {"branch": 2, "at": "q = (2/17, 2/17, 0)", "equivalent_wavevectors": 12, "frequency_cm-1": 16, "speed_km_per_s": 2.0, "lifetime_ps": 130, "percent_of_heat": 3.1}, {"branch": 2, "at": "q = (3/17, 3/17, 1/17)", "equivalent_wavevectors": 24, "frequency_cm-1": 25, "speed_km_per_s": 1.9, "lifetime_ps": 68, "percent_of_heat": 2.4}, {"branch": 1, "at": "q = (1/17, 1/17, 1/17)", "equivalent_wavevectors": 8, "frequency_cm-1": 10, "speed_km_per_s": 1.9, "lifetime_ps": 100, "percent_of_heat": 2.0}, {"branch": 2, "at": "q = (1/17, 1/17, 1/17)", "equivalent_wavevectors": 8, "frequency_cm-1": 10, "speed_km_per_s": 1.9, "lifetime_ps": 100, "percent_of_heat": 2.0}, {"branch": 3, "at": "q = (2/17, 2/17, 0)", "equivalent_wavevectors": 12, "frequency_cm-1": 28, "speed_km_per_s": 3.3, "lifetime_ps": 29, "percent_of_heat": 1.9}], "heat_capacity_weighted_anharmonic_linewidth_percent_of_frequency": 1.3, "cubic_forces_at_classical_thermal_displacements_percent_of_harmonic": 17, "four_phonon_percent_of_heat_carrying_phonons_scattering": 12, "tunnelling_percent_of_conductivity": 1}, "ground_state": {"method": "r²SCAN+rVV10", "program": "dft", "energy_above_hull_meV_per_atom": 0, "magnetic_order": "antiferromagnetic"}, "notes_on_the_results": {"notes": ["The forces are those of the antiferromagnetic state that was calculated, at 0 K. Its spins then have less symmetry than the crystal, so the fit averages the force constants over their domains, and misses the harmonic forces by 1.0%. Heat that the spins carry is left out, and so is their scattering of phonons. That scattering would lower the lattice's part, above all where the spins are disordered. In our test at 300 K, MnF₂, MnO and MnTe, and NiO and Fe₂O₃ with a U, came out at 0.7 to 1.4 times their measured conductivities, but Cr₂O₃ at 3.4 times.", "The conductivity would be 15% higher without four-phonon scattering, and 1% lower in the relaxation-time approximation.", "Our own correction for the longest sound waves, which phono3py's mesh samples poorly, gives 9% of the conductivity.", "By the fitted force constants, the lowest optical mode at Γ is 97 cm⁻¹, with 56% of its kinetic energy on Pt and 43% on Bi; and the lowest mode of the waves that double the cell, at L, is 56 cm⁻¹, moving the atoms mostly across the wavevector, with 72% of its kinetic energy on Pt, 14% on Bi and 14% on Ce. A mode can be low because its atoms are heavy, so these shares needn't show which atom is held most loosely.", "A separate calculation of its harmonic spectrum, by frozen waves, found no imaginary mode at its own wavevectors.", "The remaining notes are on the crystal's structure and ground state.", "In our tests on intermetallic compounds and pnictides of trivalent Ce, HSE06 closed so narrow a gap in about half, and widened it in most others. So the gap in r²SCAN+rVV10 can be too wide as well as too narrow, and the crystal may be a metal."]}, "run_times": {"this_property": ["Drawing of randomly displaced supercells: 1 s on 4 vCPUs (AMD EPYC).", "r²SCAN+rVV10 single point, 82 runs (spin-polarised): from 28 s (18 atoms, 36 k-points) to 2.2 min (30 atoms, 4×4×4 k-mesh) on 16 vCPUs, summing to 76 min.", "phono3py and FourPhonon, phonon Boltzmann transport with three-phonon scattering and randomly sampled four-phonon processes, after a fit of force constants to given forces (3 atoms, 4,913 three-phonon q-points): 3.2 min on 16 vCPUs (AMD EPYC).", "Together these used 21 vCPU-hours."]}}